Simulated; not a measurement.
{"formula": "CePO4", "space_group": "P2_1/c", "property": "relaxed structure and ground state", "method": {"name": "revPBE", "program": "dft", "in_general": "The crystal is relaxed with density functional theory in a plane-wave PAW code, using revPBE, a GGA functional, with spin. DFT starts from a learned potential's guess (PET-MAD or PET-OMat) where that lies near the starting structure, and from the starting structure too where the guess goes far. A few collinear magnetic orders are tried wherever a moment survives, and the relaxation keeps the starting symmetry unless such an order lowers it. All this is at 0 K, for perfectly ordered crystals, without zero-point energy, spin–orbit coupling, a Hubbard U or long-range dispersion forces."}, "notes": ["Ce's 4f electrons are in the valence. Functionals often place such levels poorly, and we haven't tested revPBE on them."], "caution": "Some of these results are doubtful; see the notes after them.", "values": {"volume_Å3_per_atom": 13.28, "density_g_per_cm3": 4.9, "formation_energy_eV_per_atom": -2.767, "band_gap_eV": 0.28, "least_direct_gap_eV": 0.28, "magnetic_order": "ferromagnetic", "net_spin_moment_μB_per_formula_unit": 1.0, "largest_atomic_spin_moment_μB": 0.95}, "structure": {"cell": {"a": 6.542, "b": 7.171, "c": 8.331, "beta": 125.35}, "sites": [["Ce", "4e", 0.1928, 0.158, 0.2909], ["P", "4e", 0.3045, 0.6602, 0.1956], ["O", "4e", 0.1156, 0.6726, 0.6185], ["O", "4e", 0.1868, 0.505, 0.2493], ["O", "4e", 0.3371, 0.6, 0.0314], ["O", "4e", 0.4235, 0.2104, 0.1297]], "relaxed_in": "revPBE", "starting_structure": "a measured one from the Crystallography Open Database", "before_relaxation": {"space_group": "P2_1/c", "cell": {"a": 6.465, "b": 7.016, "c": 8.215, "beta": 126.52}, "sites": [["Ce", "4e", 0.1817, 0.1591, 0.2818], ["P", "4e", 0.3077, 0.6635, 0.1953], ["O", "4e", 0.1171, 0.668, 0.6189], ["O", "4e", 0.195, 0.5055, 0.2492], ["O", "4e", 0.3297, 0.6054, 0.0255], ["O", "4e", 0.416, 0.2164, 0.1268]]}}, "measured": ["Measured at an unlisted temperature: a = 6.465 Å, b = 7.016 Å, c = 8.215 Å and β = 126.52° (Ni et al., American Mineralogist 80, 21, 1995; COD 9001648). The relaxed volume is 6.5% larger. In the measured cell, the relaxed fractional coordinates put every atom within 0.07 Å of its measured place."], "notes_on_the_results": {"notes": ["Relaxed CePO₄: space group P2_1/c, 24 atoms in the primitive cell, 13.28 Å³ per atom, 4.90 g/cm³", "Neighbours: Ce has 9 O at 2.48 to 2.81 Å [1 more O at 3.39 Å]. P has 4 O (1 at 1.55, 2 at 1.56 and 1 at 1.57 Å). O1 has 1 P at 1.57 Å and 3 Ce (1 at 2.66, 1 at 2.78 and 1 at 2.81 Å). O2 has 1 P at 1.56 Å and 2 Ce at 2.51 and 2.55 Å. O3 has 1 P at 1.56 Å and 2 Ce at 2.48 and 2.56 Å. O4 has 1 P at 1.55 Å and 2 Ce at 2.49 and 2.56 Å.", "Formation energy: −2.767 eV per atom, from fcc Ce (space group Fm-3m), black P (space group Cmce; measured enthalpies usually start from red P or else from white P, which lies higher) and O₂ molecules.", "Magnetism: undecided, since the lowest states are too close to rank with confidence. One has opposed spins and no net moment, and the results here are for another, which is ferromagnetic, with a net moment of 1.00 μB per formula unit (μ₀M = 0.146 T). The moments within atomic spheres, whose radii are about 0.4 of each atom's shortest bond and so grow with it, are Ce 0.95 μB.", "This is the lowest state found from 14 collinear starts. On the structure relaxed from parallel spins, rougher runs with fewer k-points give the states these energies in meV per Ce, by the share of Ce–Ce pairs that are opposed: parallel, 0; none at 4.15 Å, half at 4.21 Å, half at 4.37 Å and none at 4.57 Å, +0.1; none at 4.15 Å, half at 4.21 Å, half at 4.37 Å and all at 4.57 Å, +0.2; none at 4.15 Å, none at 4.21 Å, all at 4.37 Å and all at 4.57 Å, +0.3; all at 4.15 Å, none at 4.21 Å, none at 4.37 Å and none at 4.57 Å, +0.3. With the full k-points, and relaxed only where that promised a gain, the best other state lies 0.6 meV per Ce higher. In the rougher runs, an opposed order at +1.3 meV per Ce has a gap in revPBE that is 0.09 eV wider than parallel spins'. The list leaves out further states, from +0.5 up.", "Band gap (revPBE): 0.28 eV, direct, at the zone-boundary point k = (0.5, 0, 0). Both edges belong to the majority spin. Here k is in the reciprocal axes of the conventional cell."]}, "run_times": {"this_calculation": ["The learned potential PET-MAD, first guess at the structure, which DFT may not use (24 atoms): 14 s on 4 vCPUs (AMD EPYC).", "revPBE single point, 8 runs (24 atoms): from 19 s (36 k-points, light settings) to 2.5 min (36 k-points, spin-polarised, light settings) on 4 vCPUs, summing to 11 min.", "revPBE single point, 14 runs (spin-polarised): from 22 s (24 atoms, 36 k-points, light settings) to 4.4 min (48 atoms, 63 k-points) on 16 vCPUs, summing to 19 min.", "revPBE relaxation (24 atoms, 60 k-points, spin-polarised, 10 steps): 2.7 min on 16 vCPUs (AMD EPYC).", "revPBE single point with band energies, 2 runs (24 atoms, 126 k-points, spin-polarised): 59 s (bands at 122 k-points) and 2.1 min (bands at 14 k-points) on 16 vCPUs.", "Together these used 7.4 vCPU-hours."]}}